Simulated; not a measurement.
{"material": "amorphous SiO₂/largely crystalline HfO₂ with an oxide layer of 50% Al and 50% Ra", "family": "dipole layers between amorphous silica and largely crystalline hafnia", "design": {"dopant": "Ra", "codopant": "Al", "share": 50}, "added_cations_1e14_per_cm2": {"Al": 3.63, "Ra": 3.63}, "method": "Learned potentials made this structure. NEP89 quenched the two films, and PET-MAD relaxed them, and then, with every mass set to 25 u, melted the middle of the stack at 5000 K, held it at 3200 K for 4.5 ps, cooled it to 1400 K in 9 ps and then to 100 K, and relaxed it. r²SCAN at 500 eV (PAW, Γ point, dipole correction) then relaxed it for up to 12 steps, towards 0.12 eV/Å. Atoms tagged 0 stayed where the potentials put them, and those tagged 2 moved as one body. The undoped stacks' and crystalline oxides' values were calculated beforehand in the DFT code, with the same PAW files. A threshold shift is the vacuum step of a blank, which is the same stack with a layer of HfO₂, less this stack's.", "check_against_measurements": "This method missed its check: for six elements, differences between mean shifts were 0.32 V off, where 0.25 was allowed and predicting no change gives 0.44. That supports a large change's direction, and not its size. The other quantities are unchecked. Measured with Al alone, in other stacks: +40 mV for each 10¹⁴/cm² (Suarez-Segovia et al., IEEE Electron Device Letters), and +0.12 V for 0.56 nm of its oxide (Zheng et al., IEEE Transactions on Electron Devices, 2022). No measured shift was compared for Ra.", "limits": "There is no silicon channel, gate metal or fixed charge, and the layer was put at the interface by hand. The potentials have no explicit long-range electrostatics. PET-MAD's energies favour large dipoles more than r²SCAN's do, so it probably exaggerates differences between layers. The slab's free faces can set its gap. The melt's height is fixed by an assumed volume for each oxide, which the added thickness mostly repeats.", "note": "This is one small glass. Its step scatters from glass to glass by 0.6 to 1.2 V, depending on the layer, so only the mean of many is a prediction. A state's shares are as the DFT code divides it among the atoms, and another division would give other shares.", "zero_of_the_shifts": "The blank only adds HfO₂ to HfO₂, which should shift nothing, yet its vacuum step lies 0.26 ± 0.05 V from that of the stack with no layer, for an unknown cause. So the zero of these shifts is unsure by about that much, and those from the blank were mostly more negative than the measured ones.", "threshold_shift_of_all_cells_V": {"mean": -0.494, "standard_error": 0.077, "cells": 127, "mean_from_the_stack_with_no_layer": -0.227}, "r2SCAN": {"vacuum_step_hafnia_less_silica_eV": -0.312, "slab_gap_eV": 4.123, "highest_filled_state_shares": {"O": 0.95, "Si": 0.0, "Hf": 0.05, "Ra": 0.0, "Al": 0.0}, "lowest_empty_state_shares": {"O": 0.59, "Si": 0.1, "Hf": 0.14, "Ra": 0.15, "Al": 0.02}, "threshold_shift_V": -1.543, "largest_force_left_eV_per_angstrom": 0.095, "dopants": {"Al": {"effective_coordination_number": 3.88, "oxygen_bond_angstrom": 1.769, "share_of_its_oxygens_on_Si": 0.53, "share_of_its_oxygens_on_Hf": 0.47}, "Ra": {"effective_coordination_number": 6.1, "oxygen_bond_angstrom": 2.848, "share_of_its_oxygens_on_Si": 0.33, "share_of_its_oxygens_on_Hf": 0.76}}, "Si_O_Si_bridges": 42, "oxygens_on_one_Si": 11, "O_O_bonds": 0}, "structure_from_the_learned_potentials": {"cell_angstrom": [10.5, 10.5, 29.0], "elements": "O O O O O O O O O O Si O O Si O Si O Si Si Si O O Si O Si Si O O O O O O O O O Si Si Si Si O O O O Si Si Si Si O O O O O O Si O Si Si Si O Si Si O O O Si O O O O O O O Hf O O Hf O O O Hf Hf O Hf O Hf Hf Hf Hf O Hf O O Hf O O O Hf Hf Hf O O O O O O O O O O O O Hf Hf O Hf Hf O O O Hf O O Hf O O O O O Hf O O O O O O Hf O O Hf O O O O Hf Ra Al O O Al Al Ra O O Al O Ra O Ra O O O O", "tags": "000000101001100110010111001110000001011111110011010100101011101010111111111211222211112211212122112222211112221211221211111121212122122122112222111111111111111111", "positions_angstrom": [[5.554, 1.892, 6.066], [6.562, 4.452, 5.558], [10.26, 9.547, 7.504], [0.335, 1.472, 8.622], [4.855, 10.169, 7.431], [3.696, 0.195, 5.09], [0.123, 4.931, 10.139], [0.95, 10.071, 5.177], [4.232, 7.299, 13.46], [6.982, 8.707, 7.532], [5.445, 3.518, 6.361], [6.624, 0.386, 15.053], [2.183, 0.013, 11.926], [2.313, 3.588, 5.994], [0.058, 5.784, 7.769], [3.446, 7.571, 9.502], [3.359, 9.146, 9.914], [0.138, 5.9, 6.155], [1.889, 1.726, 8.226], [7.331, 7.768, 12.547], [4.656, 7.613, 8.336], [2.051, 6.806, 9.148], [5.816, 9.602, 14.506], [8.164, 3.873, 9.356], [2.177, 0.62, 5.55], [10.296, 10.442, 8.832], [5.56, 1.135, 11.911], [5.482, 2.707, 14.156], [8.32, 5.028, 11.604], [8.821, 9.131, 5.473], [3.919, 3.954, 5.903], [5.776, 3.847, 7.95], [0.394, 7.495, 5.805], [2.238, 0.575, 7.159], [6.264, 9.827, 5.29], [6.446, 10.369, 11.3], [7.304, 8.705, 5.918], [6.132, 2.493, 12.702], [0.49, 6.262, 9.234], [7.9, 8.104, 11.083], [9.027, 9.897, 9.634], [6.271, 5.57, 9.953], [6.36, 6.447, 12.424], [3.449, 6.495, 12.292], [7.601, 5.665, 6.001], [6.919, 4.729, 8.754], [8.853, 1.652, 12.152], [6.385, 9.224, 12.77], [7.612, 5.646, 7.623], [4.002, 6.829, 10.824], [9.173, 5.46, 5.554], [10.05, 1.117, 13.034], [2.057, 3.175, 7.542], [10.387, 9.056, 5.961], [0.994, 9.826, 9.727], [5.102, 0.3, 5.947], [6.702, 5.194, 11.455], [5.566, 8.991, 8.296], [9.539, 2.665, 11.093], [2.377, 10.374, 10.328], [9.26, 4.15, 10.547], [7.103, 7.134, 5.464], [5.883, 3.865, 11.864], [1.957, 2.213, 5.128], [9.392, 8.642, 10.645], [1.336, 4.87, 5.644], [5.968, 9.693, 9.888], [7.719, 2.42, 13.014], [3.13, 4.926, 12.505], [10.054, 7.433, 9.805], [2.736, 1.3, 9.575], [7.934, 0.466, 11.466], [4.69, 2.58, 18.535], [4.204, 9.859, 14.499], [8.215, 1.505, 20.327], [1.182, 7.035, 22.377], [8.881, 4.256, 18.799], [6.219, 3.848, 18.966], [8.182, 5.669, 23.853], [9.932, 4.37, 23.482], [4.685, 1.786, 22.38], [4.685, 5.666, 23.85], [10.034, 5.743, 19.757], [8.489, 9.597, 19.293], [10.028, 0.238, 19.801], [8.855, 4.843, 16.682], [6.43, 9.618, 23.479], [6.435, 4.373, 23.48], [4.433, 1.69, 20.288], [6.524, 10.024, 19.792], [6.431, 8.146, 22.088], [0.498, 3.953, 16.954], [1.182, 1.784, 22.382], [1.0, 4.326, 19.804], [1.181, 8.475, 23.903], [8.18, 0.417, 23.857], [2.781, 5.576, 19.75], [2.621, 8.545, 14.089], [9.93, 9.62, 23.48], [2.933, 2.895, 22.096], [9.933, 2.896, 22.094], [8.179, 8.475, 23.9], [4.686, 3.226, 23.907], [2.722, 1.394, 18.094], [1.197, 1.64, 20.292], [4.651, 6.409, 20.047], [2.7, 6.346, 17.896], [4.679, 0.416, 23.852], [9.932, 8.146, 22.09], [2.932, 8.147, 22.09], [4.475, 9.652, 19.67], [8.182, 7.034, 22.375], [1.193, 2.816, 18.521], [1.916, 7.07, 12.737], [4.681, 7.034, 22.376], [2.934, 4.37, 23.482], [1.179, 9.704, 19.342], [1.183, 5.665, 23.851], [8.245, 6.678, 20.237], [6.562, 6.116, 19.335], [1.264, 9.95, 14.321], [9.919, 1.644, 18.316], [1.315, 5.899, 16.497], [1.219, 6.824, 20.269], [8.183, 3.227, 23.907], [10.023, 6.186, 15.465], [9.93, 5.617, 21.895], [7.703, 2.86, 16.584], [8.182, 1.783, 22.382], [6.382, 0.987, 18.424], [1.182, 3.224, 23.91], [2.925, 0.368, 21.896], [7.974, 4.886, 14.829], [2.932, 5.619, 21.896], [9.928, 0.368, 21.897], [2.816, 0.26, 19.838], [4.682, 8.474, 23.903], [6.43, 0.368, 21.896], [7.901, 2.521, 18.642], [6.413, 8.128, 18.803], [1.179, 0.415, 23.854], [6.434, 5.618, 21.893], [6.435, 2.897, 22.093], [2.931, 9.621, 23.481], [5.459, 5.532, 15.163], [0.586, 10.275, 12.749], [8.428, 7.395, 13.626], [10.163, 6.378, 17.857], [9.202, 5.774, 13.912], [1.597, 5.286, 13.375], [8.576, 8.502, 16.796], [2.189, 4.879, 14.991], [7.273, 5.955, 17.371], [6.368, 2.047, 15.654], [6.195, 8.306, 15.361], [2.759, 2.035, 14.891], [2.18, 7.625, 15.684], [4.132, 8.516, 17.438], [3.171, 3.863, 18.673], [10.183, 9.038, 11.961], [10.473, 4.945, 13.078], [4.876, 2.354, 16.541]]}, "structure_after_r2SCAN": {"cell_angstrom": [10.5, 10.5, 29.0], "elements": "O O O O O O O O O O Si O O Si O Si O Si Si Si O O Si O Si Si O O O O O O O O O Si Si Si Si O O O O Si Si Si Si O O O O O O Si O Si Si Si O Si Si O O O Si O O O O O O O Hf O O Hf O O O Hf Hf O Hf O Hf Hf Hf Hf O Hf O O Hf O O O Hf Hf Hf O O O O O O O O O O O O Hf Hf O Hf Hf O O O Hf O O Hf O O O O O Hf O O O O O O Hf O O Hf O O O O Hf Ra Al O O Al Al Ra O O Al O Ra O Ra O O O O", "tags": "000000101001100110010111001110000001011111110011010100101011101010111111111211222211112211212122112222211112221211221211111121212122122122112222111111111111111111", "positions_angstrom": [[5.554, 1.892, 6.066], [6.562, 4.452, 5.558], [10.26, 9.547, 7.504], [0.335, 1.472, 8.622], [4.855, 10.169, 7.431], [3.696, 0.195, 5.09], [0.065, 4.905, 10.149], [0.95, 10.071, 5.177], [4.048, 7.055, 13.46], [6.982, 8.707, 7.532], [5.445, 3.518, 6.361], [6.456, 0.1, 15.038], [2.132, 0.072, 11.899], [2.313, 3.588, 5.994], [0.058, 5.784, 7.769], [3.422, 7.564, 9.504], [3.348, 9.135, 9.935], [0.138, 5.9, 6.155], [1.889, 1.726, 8.226], [7.277, 7.619, 12.562], [4.656, 7.613, 8.336], [2.005, 6.818, 9.143], [5.645, 9.307, 14.531], [8.164, 3.864, 9.33], [2.177, 0.62, 5.55], [10.296, 10.442, 8.832], [5.531, 1.005, 11.869], [5.37, 2.466, 14.151], [8.219, 4.905, 11.619], [8.821, 9.131, 5.473], [3.919, 3.954, 5.903], [5.776, 3.847, 7.95], [0.394, 7.495, 5.805], [2.238, 0.575, 7.159], [6.264, 9.827, 5.29], [6.421, 10.222, 11.336], [7.304, 8.705, 5.918], [6.06, 2.342, 12.709], [0.453, 6.242, 9.251], [7.858, 8.041, 11.111], [9.023, 9.879, 9.623], [6.216, 5.491, 9.967], [6.267, 6.335, 12.418], [3.276, 6.332, 12.239], [7.601, 5.665, 6.001], [6.919, 4.729, 8.754], [8.808, 1.542, 12.162], [6.286, 9.049, 12.772], [7.612, 5.646, 7.623], [3.906, 6.775, 10.824], [9.173, 5.46, 5.554], [10.029, 1.036, 13.029], [2.057, 3.175, 7.542], [10.387, 9.056, 5.961], [1.006, 9.823, 9.695], [5.102, 0.3, 5.947], [6.605, 5.07, 11.474], [5.566, 8.991, 8.296], [9.447, 2.562, 11.064], [2.373, 10.385, 10.325], [9.219, 4.083, 10.578], [7.103, 7.134, 5.464], [5.796, 3.739, 11.899], [1.957, 2.213, 5.128], [9.333, 8.602, 10.636], [1.336, 4.87, 5.644], [5.967, 9.614, 9.881], [7.651, 2.295, 12.998], [2.961, 4.759, 12.364], [9.984, 7.405, 9.766], [2.749, 1.301, 9.556], [7.916, 0.296, 11.532], [4.504, 2.098, 18.565], [4.034, 9.533, 14.58], [7.995, 1.04, 20.345], [0.946, 6.488, 22.409], [8.698, 3.768, 18.77], [6.031, 3.354, 19.01], [7.945, 5.123, 23.884], [9.696, 3.823, 23.513], [4.448, 1.239, 22.412], [4.448, 5.12, 23.881], [9.808, 5.245, 19.768], [8.263, 9.141, 19.32], [9.807, -0.243, 19.823], [8.61, 4.43, 16.664], [6.194, 9.072, 23.511], [6.198, 3.827, 23.512], [4.224, 1.179, 20.32], [6.29, 9.56, 19.808], [6.194, 7.599, 22.119], [0.419, 3.487, 16.935], [0.945, 1.237, 22.413], [0.772, 3.835, 19.823], [0.944, 7.928, 23.934], [7.944, -0.13, 23.888], [2.555, 5.086, 19.773], [2.43, 8.236, 14.177], [9.694, 9.074, 23.512], [2.697, 2.349, 22.127], [9.696, 2.349, 22.125], [7.943, 7.929, 23.931], [4.449, 2.68, 23.938], [2.534, 0.914, 18.105], [0.976, 1.154, 20.318], [4.426, 5.904, 20.069], [2.465, 5.849, 17.922], [4.442, -0.13, 23.883], [9.696, 7.599, 22.122], [2.696, 7.6, 22.121], [4.25, 9.167, 19.663], [7.945, 6.487, 22.406], [0.997, 2.343, 18.539], [1.738, 6.878, 12.706], [4.445, 6.488, 22.407], [2.697, 3.823, 23.514], [0.958, 9.227, 19.378], [0.946, 5.119, 23.882], [8.011, 6.135, 20.275], [6.34, 5.645, 19.346], [1.21, 9.762, 14.267], [9.718, 1.163, 18.325], [1.103, 5.476, 16.492], [0.976, 6.316, 20.307], [7.946, 2.68, 23.938], [9.824, 5.796, 15.49], [9.693, 5.071, 21.926], [7.538, 2.469, 16.565], [7.946, 1.237, 22.413], [6.169, 0.529, 18.438], [0.945, 2.677, 23.941], [2.688, -0.178, 21.927], [7.787, 4.588, 14.779], [2.696, 5.072, 21.927], [9.691, -0.179, 21.928], [2.601, -0.223, 19.855], [4.445, 7.928, 23.935], [6.193, -0.178, 21.927], [7.713, 2.044, 18.634], [6.217, 7.647, 18.858], [0.943, -0.131, 23.886], [6.197, 5.072, 21.924], [6.198, 2.35, 22.124], [2.694, 9.075, 23.512], [5.252, 5.193, 15.05], [0.575, 10.198, 12.718], [8.382, 7.182, 13.611], [9.937, 5.886, 17.872], [9.037, 5.502, 13.912], [1.457, 5.044, 13.304], [8.358, 8.029, 16.823], [2.034, 4.601, 14.91], [7.02, 5.478, 17.372], [6.172, 1.735, 15.643], [6.063, 7.975, 15.294], [2.534, 1.695, 14.992], [1.895, 7.307, 15.74], [3.952, 7.957, 17.466], [2.98, 3.367, 18.765], [10.177, 8.97, 11.921], [10.319, 4.732, 13.021], [4.709, 2.029, 16.559]]}, "run_times": ["melt and quench of 2 cells with the learned potential PET-MAD, 64 runs (162 atoms): 1,942 to 4,843 s each on 4 vCPUs (AMD EPYC, Intel Xeon).", "r²SCAN relaxation, 128 runs (162 atoms): 213 to 3,487 s each on 16 vCPUs (AMD EPYC, Intel Xeon).", "HSE06 single point, 4 runs (162 atoms): 489 to 642 s each on 16 vCPUs (AMD EPYC)."]}